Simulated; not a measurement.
{"material": "amorphous Y₂₆Zr₂₆La₂₅Hf₂₃ oxide", "family": "amorphous high-κ oxides", "design": {"base": "Zr", "second": "Hf", "second_percent": 23, "third": "La", "third_percent": 25, "fourth": "Y", "fourth_percent": 26, "nitrogen": 0}, "nominal_atomic_percent": {"Hf": 8.38, "La": 9.11, "O": 63.57, "Y": 9.47, "Zr": 9.47}, "method": "One cell of this glass, which learned potentials quenched from the melt and DFT then relaxed. One cell's values scatter about the glass's. Springs kept the hot anions from pairing. So fast a quench leaves more disorder than a real glass has, and the composition may really crystallise or unmix. VASP then calculated the cells in r²SCAN+rVV10 at one k-point, without spin. A cell counts as relaxed if no force is over 0.15 eV/Å. A learned potential proposes how the ions follow a strain or a field, and directions in which it slides are pinned. That can leave one cell's modulus a fifth too high. The moduli are Voigt's averages, an upper bound. Neighbours are counted within 1.32 times the cation's usual distance to its three nearest anions, and their means are over the cations. The mean bond length averages each kind of bond's median. The formation energy is from the elements' crystals and molecules, whose runs had their own cutoff and k-meshes, with no correction. The electrons' responses are plain r²SCAN's. The spectrum is of independent electrons on a finer mesh, with the empty bands raised by HSE06's shift. Tauc's line is fitted where α is 30,000 to 200,000 per cm, and no gap is given where it ends well below the cells' lowest transitions. The index is at 633 nm, from ε∞ in a finite field, with that spectrum's dispersion.", "check_against_measurements": {"summary": "Against measurements on dense films and bulk glasses of oxides and oxynitrides, this method's mean error, and its root-mean-square error in a change, were: density 1% low and 5% (45 cases); Young's modulus 18% low and 21% (29 cases); index 1% high and 3% (34 cases); dielectric constant κ 3% low and 37% (76 cases); Tauc gap 13% low and 23% (31 cases, and 1 with no value). Over amorphous materials of all sorts, they were 1% high and 2% for 50 bond lengths, and 1% high and 13% for 53 coordination numbers. No formation energy or thermal conductivity was compared.", "properties": {"density": {"bar": "met", "least_change_taken_as_resolved": "12%"}, "Young's modulus": {"bar": "missed, with an error in a change of 21% (23% among films), against a bar of 11% and 64% for predicting no change", "least_change_taken_as_resolved": "26%"}, "refractive index": {"bar": "missed, with an error in a change of 4.1% among films, against a bar of 3.5% and 19% for predicting no change", "least_change_taken_as_resolved": "7%"}, "dielectric constant κ": {"bar": "missed, with an error in a change of 37% (45% among films), against a bar of 15% and 90% for predicting no change", "least_change_taken_as_resolved": "57%"}, "Tauc gap": {"bar": "missed, with an error in a change of 23%, against a bar of 9% and 39% for predicting no change", "least_change_taken_as_resolved": "26%"}, "mean bond length": {"bar": "missed, with an error in a change of 2.7% among films, against a bar of 2% and 22% for predicting no change", "least_change_taken_as_resolved": "4%"}, "mean coordination number": {"bar": "missed, with an error in a change of 13% (15% among films), against a bar of 10% and 69% for predicting no change", "least_change_taken_as_resolved": "17%"}}}, "atoms_in_the_cell": {"Hf": 8, "La": 8, "O": 61, "Y": 10, "Zr": 9}, "density_g_per_cm3": 6.228, "youngs_modulus_gpa": 112.193, "mean_coordination": 6.4, "mean_bond_length_angstrom": 2.25, "formation_energy_ev_per_atom": -3.758, "static_dielectric_constant": 19.378, "refractive_index": 2.038, "tauc_gap_ev": 5.373, "bulk_modulus_gpa": 108.33, "shear_modulus_gpa": 42.261, "electronic_dielectric_constant": 4.032, "hse06_gap_between_levels_at_gamma_ev": 5.148, "failures": [], "structure_from_the_learned_potential": {"cubic_cell_side_angstrom": 11.213, "positions_angstrom": {"Hf": [[7.917, 4.732, 8.514], [4.606, 7.25, 2.25], [2.192, 9.801, 3.964], [10.319, 3.449, 11.125], [6.673, 1.215, 7.87], [7.189, 7.989, 8.236], [7.288, 1.358, 10.931], [9.388, 10.019, 9.761]], "La": [[8.543, 3.365, 5.288], [7.729, 5.06, 1.783], [4.539, 4.746, 7.763], [10.502, 7.372, 3.271], [2.389, 2.426, 9.492], [7.578, 9.172, 1.817], [9.088, 10.473, 5.066], [1.587, 9.605, 0.479]], "O": [[5.523, 10.875, 7.192], [7.322, 0.887, 1.968], [0.307, 2.016, 0.935], [1.5, 2.749, 3.215], [9.616, 10.079, 2.886], [10.7, 10.249, 0.158], [5.593, 5.733, 0.548], [8.206, 8.327, 10.078], [7.191, 9.692, 4.151], [2.465, 3.651, 0.509], [0.742, 10.877, 5.112], [0.319, 1.868, 6.935], [10.779, 11.051, 8.592], [8.924, 4.868, 10.351], [9.181, 5.207, 3.781], [5.517, 8.737, 9.22], [10.145, 1.83, 4.024], [0.387, 3.979, 5.311], [6.339, 6.137, 9.041], [8.205, 1.35, 6.523], [9.189, 3.196, 1.649], [5.568, 8.409, 0.86], [7.397, 2.818, 9.036], [2.352, 9.382, 9.323], [8.984, 7.214, 1.454], [1.077, 5.655, 3.2], [3.297, 10.374, 5.628], [3.735, 5.334, 2.389], [3.427, 6.61, 9.092], [10.68, 8.394, 9.162], [5.689, 0.857, 9.823], [10.949, 5.09, 0.923], [4.229, 5.374, 5.46], [1.056, 8.433, 7.068], [9.269, 1.788, 10.646], [6.373, 6.787, 3.089], [3.326, 7.366, 0.595], [3.976, 8.629, 3.63], [6.693, 3.645, 3.724], [8.087, 0.238, 8.984], [9.491, 3.872, 7.446], [8.178, 10.749, 0.178], [5.353, 0.81, 4.501], [2.764, 2.34, 5.33], [4.347, 3.704, 9.902], [2.217, 11.148, 2.566], [8.691, 9.194, 7.505], [2.329, 3.994, 7.736], [6.379, 2.982, 0.797], [4.177, 2.4, 2.117], [8.718, 6.569, 7.924], [6.206, 7.756, 6.406], [10.001, 8.251, 5.286], [0.113, 3.233, 9.334], [0.262, 6.102, 7.926], [0.913, 7.202, 10.818], [5.183, 2.414, 7.146], [2.75, 0.589, 11.084], [2.994, 0.664, 7.948], [1.244, 8.556, 2.74], [6.974, 4.636, 6.672]], "Y": [[6.229, 5.963, 5.091], [5.414, 9.518, 5.272], [9.735, 1.71, 8.36], [9.868, 6.875, 10.664], [1.287, 10.577, 7.401], [4.285, 10.567, 9.212], [10.829, 3.932, 2.97], [1.824, 5.777, 1.109], [2.666, 4.459, 4.239], [9.74, 0.645, 1.594]], "Zr": [[1.614, 7.518, 8.903], [5.976, 1.946, 2.946], [2.252, 1.754, 1.558], [10.245, 7.785, 7.217], [4.059, 1.102, 6.113], [4.946, 7.196, 10.42], [0.394, 4.168, 7.335], [4.589, 3.95, 0.629], [0.755, 1.755, 4.985]]}}, "structure_relaxed_by_dft": {"cubic_cell_side_angstrom": 11.169, "positions_angstrom": {"Hf": [[7.873, 4.703, 8.511], [4.591, 7.269, 2.21], [2.16, 9.737, 3.959], [10.301, 3.425, 11.094], [6.636, 1.215, 7.866], [7.162, 7.95, 8.182], [7.272, 1.362, 10.911], [9.351, 9.978, 9.742]], "La": [[8.565, 3.345, 5.298], [7.72, 5.059, 1.744], [4.524, 4.779, 7.677], [10.435, 7.361, 3.224], [2.417, 2.434, 9.444], [7.523, 9.147, 1.831], [9.062, 10.44, 5.052], [1.597, 9.558, 0.483]], "O": [[5.497, 10.839, 7.164], [7.304, 0.89, 1.97], [0.326, 1.995, 0.918], [1.451, 2.72, 3.206], [9.59, 9.963, 2.867], [10.677, 10.207, 0.155], [5.582, 5.763, 0.549], [8.156, 8.303, 10.028], [7.144, 9.686, 4.15], [2.449, 3.657, 0.507], [0.696, 10.79, 5.096], [0.341, 1.811, 6.925], [10.722, 10.974, 8.536], [8.871, 4.826, 10.348], [9.105, 5.23, 3.761], [5.496, 8.713, 9.135], [10.056, 1.7, 3.973], [0.166, 3.862, 5.291], [6.308, 6.109, 9.005], [8.178, 1.345, 6.514], [9.154, 3.165, 1.649], [5.497, 8.461, 0.821], [7.374, 2.795, 9.047], [2.342, 9.345, 9.294], [8.928, 7.187, 1.415], [1.107, 5.591, 3.235], [3.257, 10.33, 5.621], [3.742, 5.342, 2.339], [3.417, 6.586, 9.031], [10.643, 8.364, 9.11], [5.669, 0.866, 9.812], [10.892, 5.084, 0.949], [4.273, 5.341, 5.367], [1.067, 8.387, 7.031], [9.254, 1.776, 10.611], [6.366, 6.841, 3.035], [3.297, 7.36, 0.565], [3.968, 8.628, 3.607], [6.676, 3.671, 3.734], [8.05, 0.231, 8.974], [9.443, 3.843, 7.464], [8.16, 10.707, 0.199], [5.325, 0.835, 4.474], [2.72, 2.307, 5.299], [4.347, 3.74, 9.854], [2.182, 11.101, 2.577], [8.646, 9.15, 7.44], [2.329, 3.974, 7.654], [6.332, 2.978, 0.824], [4.124, 2.486, 2.195], [8.713, 6.529, 7.957], [6.2, 7.676, 6.359], [9.966, 8.196, 5.247], [0.138, 3.235, 9.299], [0.266, 6.062, 7.881], [0.885, 7.172, 10.778], [5.153, 2.42, 7.133], [2.801, 0.587, 11.057], [2.994, 0.662, 7.94], [1.28, 8.468, 2.695], [6.962, 4.613, 6.658]], "Y": [[6.293, 5.904, 5.001], [5.38, 9.456, 5.272], [9.695, 1.684, 8.339], [9.812, 6.84, 10.585], [1.293, 10.544, 7.364], [4.261, 10.536, 9.234], [10.776, 3.932, 2.976], [1.801, 5.79, 1.126], [2.76, 4.382, 4.138], [9.715, 0.637, 1.632]], "Zr": [[1.598, 7.484, 8.863], [5.961, 1.978, 2.938], [2.256, 1.741, 1.559], [10.208, 7.745, 7.178], [4.052, 1.101, 6.089], [4.923, 7.19, 10.347], [0.382, 4.126, 7.308], [4.567, 3.982, 0.624], [0.719, 1.72, 4.952]]}}, "run_times": ["melt and quench on the learned potential PET-MAD-S 1.6 (with VASP's single points, to correct its pressure), 6 runs (96 to 99 atoms): 7,397 to 14,167 s each on 4 vCPUs (AMD EPYC).", "r²SCAN+rVV10 relaxation in VASP, 6 runs (96 to 99 atoms): 425 to 1,231 s each on 16 vCPUs (AMD EPYC, Intel Xeon).", "r²SCAN response to a field in VASP, 4 runs (96 to 99 atoms): 2,444 to 4,095 s each on 16 vCPUs (AMD EPYC).", "r²SCAN+rVV10 force constants in VASP, 4 runs (96 to 99 atoms): 714 to 1,857 s each on 16 vCPUs (AMD EPYC, Intel Xeon).", "r²SCAN+rVV10 elastic constants in VASP, 6 runs (96 to 99 atoms): 1,288 to 3,634 s each on 16 vCPUs (AMD EPYC, Intel Xeon).", "HSE06 levels in VASP, 4 runs (96 to 99 atoms): 315 to 527 s each on 16 vCPUs (AMD EPYC, Intel Xeon).", "r²SCAN optical spectrum in VASP, 4 runs (96 to 99 atoms): 710 to 2,157 s each on 16 vCPUs (AMD EPYC, Intel Xeon)."]}